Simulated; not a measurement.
{"formula": "Li3AgZr2S6", "space_group": "C2/m", "property": "effective masses", "method": {"name": "r²SCAN without spin–orbit coupling or phonons, as the bare bands' conductivity masses, averaged over each edge's carriers at 300 K", "program": "The DFT code and BoltzTraP2 26.3.1"}, "notes": ["A carrier's mass is the harmonic mean over directions.", "The distance to the next band is the least at one k-point, among the states within 0.1 eV of the edge.", "Coordinates of k are in the reciprocal axes of the conventional cell.", "The remaining notes are on the crystal's structure and ground state.", "r²SCAN puts Cu's and Ag's filled d levels too high, so such a compound's gap is typically 0.6 to 1.1 eV too narrow, and can close."], "caution": "Some of these results are doubtful; see the notes after them.", "values": {"electron_mass_mₑ": 0.81, "electron_masses_by_direction_mₑ": {"along b": 0.42, "along c": 0.77, "normal to the bc plane": 30}, "electron_density_of_states_mass_mₑ": 1.5, "effective_density_of_conduction_states_at_300_K_per_cm3": 4.6e+19, "conduction_bottom_at": "zone-boundary point k = (1, 0, 0)", "distance_to_the_next_conduction_band_eV": 0.34, "hole_mass_mₑ": 0.86, "hole_masses_by_direction_mₑ": {"along c": 0.39, "along b": 1.1, "normal to the bc plane": 22}, "hole_density_of_states_mass_mₑ": 2.0, "effective_density_of_valence_states_at_300_K_per_cm3": 7.2e+19, "valence_top_at": "zone-boundary point k = (0.5, 0.5, 0)", "distance_to_the_next_valence_band_eV": 0.47}, "structure": {"cell": {"a": 16.332, "b": 3.706, "c": 7.576, "beta": 103.86}, "sites": [["Li", "2a", 0, 0, 0], ["Li", "4i", 0.3403, 0, 0.6695], ["Ag", "2c", 0, 0, 0.5], ["Zr", "4i", 0.3464, 0, 0.1808], ["S", "4i", 0.1711, 0, 0.0679], ["S", "4i", 0.1778, 0, 0.6024], ["S", "4i", 0.4979, 0, 0.2368]], "relaxed_in": "r²SCAN", "starting_structure": "a calculated one from the Alexandria database"}, "ground_state": {"method": "r²SCAN", "program": "dft", "energy_above_hull_meV_per_atom": 40, "magnetic_order": "none"}, "notes_on_the_results": {"notes": ["The gap of these bands, 0.67 eV, is well under HSE06's with spin–orbit coupling, 1.26, so their edges may be other states than the real ones, or have other shapes."], "on_the_method": {"known_error": "These bands' gap is far from HSE06's, which our tests don't cover, and a light band's mass can then be off by a factor of two or more."}}, "run_times": {"this_property": ["r²SCAN single point with band energies, 5 runs (12 atoms, 108 k-points): from 9 s (bands at 80 k-points) to 19 s (bands at 320 k-points) on 16 vCPUs (Intel Xeon), summing to 59 s.", "BoltzTraP2, band interpolation and Boltzmann transport (12 atoms, 4 bands, 585 irreducible k-points): 6 s on 4 vCPUs (Intel Xeon).", "Together these used 16 vCPU-minutes."]}}